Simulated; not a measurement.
{"formula": "K2CrMoN4", "space_group": "P1", "property": "refractive index and optical absorption", "method": {"name": "r²SCAN by independent particles, moved to HSE06's gap, without excitons, local fields, phonons or spin–orbit coupling", "program": "dft", "known_error": "We have no test on magnets, and in our tests on 54 other crystals with direct gaps over 1.2 eV, it missed the refractive index measured below the gap by 3% on average."}, "notes": ["HSE06 can open a false gap in a magnetic chalcogenide, pnictide or intermetallic compound of V, Cr, Fe, Co or Ni that is really a metal, or make a real gap far too wide: in one of our tests three times the measured one.", "The onsets share the error of HSE06's gap. In our tests on 44 magnetic insulators of 3d metals, HSE06 missed the measured gap, mostly an edge of absorption, by 0.7 eV on average, and was usually too wide.", "The remaining notes are on the crystal's structure and ground state.", "r²SCAN can choose the wrong magnetic order, or give one to a crystal that really has none."], "caution": "Some of these results are doubtful; see the notes after them.", "values": {"refractive_index_at_long_wavelengths": 3.09, "electronic_permittivity": 9.52, "refractive_index_at_589_nm": 4.78, "refractive_index_at_589_nm_by_polarisation": {"at 25° from c": 4.54, "at 40° from b": 4.84, "at 17° from a": 4.96}, "birefringence_at_long_wavelengths": 0.086, "birefringence_at_589_nm": 0.423, "abbe_number": null, "onset_of_direct_absorption_at_1_per_μm_eV": 1.6, "onset_above_band_gap_eV": 0.32, "onset_of_direct_absorption_at_10_per_μm_eV": 1.75, "direct_absorption_at_589_nm_per_μm": 40, "efficiency_of_an_ideal_solar_cell_0.5_μm_thick_by_direct_absorption_percent": 22.8}, "structure": {"cell": {"a": 5.684, "b": 5.686, "c": 5.725, "alpha": 61.07, "beta": 60.96, "gamma": 60.06}, "sites": [["K", "1a", 0, 0, 0], ["K", "1a", 0.2511, 0.2482, 0.2351], ["Cr", "1a", 0.5045, 0.4962, 0.4945], ["Mo", "1a", 0.7562, 0.7474, 0.7378], ["N", "1a", 0.1368, 0.5652, 0.5564], ["N", "1a", 0.5173, 0.7263, 0.6196], ["N", "1a", 0.6842, 0.1276, 0.6681], ["N", "1a", 0.689, 0.565, 0.1219]], "relaxed_in": "r²SCAN", "starting_structure": "a calculated one from the Open Quantum Materials Database"}, "ground_state": {"method": "r²SCAN", "program": "dft", "energy_above_hull_meV_per_atom": 40, "magnetic_order": "antiferromagnetic"}, "notes_on_the_results": {"notes": ["Every transition is moved up by 0.97 eV, which makes the least direct gap 1.60 eV, as in HSE06. The band gap in HSE06 is 1.28 eV, and without phonons nothing is absorbed between the two.", "The transition across r²SCAN's least direct gap is weak: its Kane energy 2|p|²/m is 0.08 eV, as a mean over polarisations. The first transition at that point whose mean Kane energy is 1 eV or more lies 1.82 eV higher.", "The polarisations' onsets lie close together: their spread, from where one reaches 1 per μm to where all do, is 0.03 eV.", "Up to 9 eV, the mean ε₂, smoothed by 0.1 eV, has peaks of 18 at 2.2 eV, 9.1 at 3.5 eV and 4.8 at 7.5 eV.", "Light of 589 nm lies above the direct gap, so the index there is the real part of a complex one, which we haven't tested and which can change fast with the wavelength. The mean index doesn't rise from 656 nm to 486, where it is 4.43 and 2.28, so it has no Abbe number.", "Sunlight (AM1.5G) offers 36.2 mA/cm² above the band gap of 1.28 eV, of which a film 500 nm thick on a mirror, with no reflection at its front, absorbs 25.4 by direct transitions. With only the radiative loss of a perfect absorber with that gap, a film's efficiency would be 22.8%. With so indirect a gap a real film also absorbs with a phonon's help, as silicon does, and could be far more efficient. That is as uncertain as the absorption near the edge.", "The shift exceeds the gap that it corrects, so the strength of the absorption near the edge is uncertain. Where that absorption is strong, the index is uncertain too, even at long wavelengths. In a magnet one shift for all transitions is crude, and those within an ion's own shell, which colour many such crystals, are missing.", "The remaining notes are on the crystal's structure and ground state.", "The crystal's relaxation began in space group I-4 with 8 atoms in the primitive cell, and didn't keep that symmetry.", "Calculated moments can open a gap as narrow as this crystal's in one that is really a metal, as r²SCAN's do in TaSe₂, though a real gap may also be wider."]}, "run_times": {"this_property": ["HSE06 single point with band energies (16 atoms, 32 k-points, bands at 8 k-points, spin-polarised): 2.9 min on 16 vCPUs (Intel Xeon).", "r²SCAN single point with independent-particle optics (16 atoms, 168 k-points, 84-point k-mesh for the optics, 141 bands, k·p interpolation between the k-points, spin-polarised): 1.9 min on 16 vCPUs (Intel Xeon).", "r²SCAN single point with independent-particle optics (16 atoms, 168 k-points, 1 k-point for the optics, 42 empty bands, spin-polarised): 48 s on 16 vCPUs (AMD EPYC).", "Together these used 90 vCPU-minutes."]}}